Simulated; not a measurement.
{"formula": "CaB3O3(OH)5·4H2O", "space_group": "P2_1/c", "property": "the elastic constants, and the bulk, shear and Young's moduli", "method": {"name": "small strains, starting from the crystal as relaxed in vdW-DF3-opt2", "program": "VASP 6.6.1", "run_in": "vdW-DF3-opt2", "as_run": ["VASP strained the relaxed crystal, in vdW-DF3-opt2."], "in_general": "The cell is strained slightly along each independent direction, its atoms are relaxed, and the elastic constants are read from the stresses, in the ground state's own method and magnetic order. The moduli are Hill's means for a dense polycrystal at 0 K. They say how a perfect crystal gives at first, and nothing of when it yields or breaks. Our DFT code, VASP or ABINIT gives the forces and stresses, and our own scripts fit the constants to them. Outside our DFT code they also relax the atoms, and they correct VASP's stress for its cutoff.", "caveats": ["The moduli of chains, molecules or separate atoms can depend strongly on how dispersion forces are treated. In our tests on seven such crystals, rVV10 multiplied r²SCAN's bulk modulus by 1.0 to 2.1, most in a noble gas and least in those with hydrogen bonds."]}, "notes": ["VASP strained the relaxed crystal, in vdW-DF3-opt2.", "The moduli of chains, molecules or separate atoms can depend strongly on how dispersion forces are treated. In our tests on seven such crystals, rVV10 multiplied r²SCAN's bulk modulus by 1.0 to 2.1, most in a noble gas and least in those with hydrogen bonds."], "values": {"bulk_modulus_in_GPa": 36, "shear_modulus_in_GPa": 17, "Young's_modulus_in_GPa": 43}, "structure": {"cell": {"a": 8.319, "b": 11.323, "c": 10.888, "beta": 113.3}, "sites": [["Ca", "4e", 0.1407, 0.1425, 0.019], ["H", "4e", 0.0392, 0.7025, 0.7991], ["H", "4e", 0.2009, 0.7194, 0.0274], ["H", "4e", 0.1983, 0.05, 0.422], ["H", "4e", 0.1673, 0.0983, 0.5918], ["H", "4e", 0.285, 0.1025, 0.2895], ["H", "4e", 0.3363, 0.5967, 0.6528], ["H", "4e", 0.3486, 0.5886, 0.8488], ["H", "4e", 0.3512, 0.1428, 0.5938], ["H", "4e", 0.3819, 0.0782, 0.8968], ["H", "4e", 0.3726, 0.7239, 0.8321], ["H", "4e", 0.3429, 0.2375, 0.3099], ["H", "4e", 0.451, 0.6369, 0.1954], ["H", "4e", 0.5018, 0.6508, 0.4833], ["B", "4e", 0.015, 0.527, 0.7507], ["B", "4e", 0.1887, 0.6095, 0.4453], ["B", "4e", 0.2395, 0.5818, 0.2312], ["O", "4e", 0.0031, 0.6532, 0.7178], ["O", "4e", 0.0355, 0.5346, 0.3779], ["O", "4e", 0.1027, -0.005, 0.6807], ["O", "4e", 0.1178, 0.7244, 0.464], ["O", "4e", 0.196, 0.4955, 0.8426], ["O", "4e", 0.2212, 0.1495, 0.5436], ["O", "4e", 0.2942, 0.6265, 0.3597], ["O", "4e", 0.3256, 0.6107, 0.15], ["O", "4e", 0.3002, 0.55, 0.5694], ["O", "4e", 0.3375, 0.1683, 0.2523], ["O", "4e", 0.3815, 0.1536, 0.9405], ["O", "4e", 0.425, 0.647, 0.8266]], "relaxed_in": "vdW-DF3-opt2", "starting_structure": "one from the Crystallography Open Database (Clark, Acta Crystallographica, 1959, doi:10.1107/S0365110X59000457), to which we added H by geometry"}, "notes_on_the_results": {"notes": ["Elastic constants in GPa (atoms relaxed under strains of about 1%, x along a and y in the plane of a and b): C₁₁ = 66.2, C₁₂ = 21.7, C₁₃ = 21.2, C₂₂ = 52.9, C₂₃ = 31.1, C₃₃ = 55.9, C₄₄ = 27.4, C₅₅ = 11.8, C₆₆ = 16.3, C₁₅ = 1.5, C₂₅ = 0.9, C₃₅ = −2.6, C₄₆ = −1.8.", "A polycrystal, by Hill's mean: bulk modulus 35.9 GPa, shear modulus 16.7 GPa, Young's modulus 43.4 GPa, Poisson's ratio 0.30."]}, "run_times": {"this_calculation": ["The learned potential PET-OMat, finite-difference Hessian to precondition DFT's relaxation, 9 runs (116 atoms): 63 s to 3.0 min each on 4 vCPUs (AMD EPYC), summing to 19 min.", "VASP, vdW-DF3-opt2 relaxation in a fixed cell for the elastic constants, 9 runs (116 atoms, 24 k-points): from 25 min (2 steps) to 2.3 h (7 steps) on 32 vCPUs, summing to 13 h.", "Together these used 403 vCPU-hours."]}}